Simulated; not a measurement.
{"material": "P6₃/mmc C(0001) on P6₃/mmc Zr(0001)", "family": "joints between two conductors", "design": {"substrate": "Zr", "film": "C P6_3/mmc", "fit": 1}, "method": "One abrupt interface between two stoichiometric slabs in vacuum, at 0 K, with the film strained to the substrate. Indices are on the axes of each space group's standard setting. Each crystal was relaxed beforehand in r²SCAN+rVV10 in VASP. The learned potential PET-MAD ranked its faces and endings, and with D3 chose the arrangement, and but for magnetic metals and some other magnets set the film's thinning and inner displacements and each slab's far face, which DFT holds as they are. r²SCAN+rVV10 in our DFT code (PAW, 480 eV, dipole correction) relaxed up to 6 Å on each side of the interface, and the same atoms of each slab alone, for up to three pairs of endings. The values are those of the pair with the highest work of separation less the cost of its two cuts, which is the potential's less what the bare slabs gain in DFT.", "check_against_measurements": {"summary": "The works were compared with published values for 30 pairs. The 6 pairs of solid elements, whose values rest on estimated surface energies, were 0.27 J/m² off (root mean square), but the 24 of a metal on a carbide, nitride or boride, mostly measured as liquid drops and then raised by 28% (the median by which the solid metals' calculated surface energies exceed their liquids' measured surface tensions), were 1.3 J/m² too high on average, and their differences hardly beat predicting none (1.15 against 1.26 J/m²). The work functions of 41 faces, nearly all of elements, were 0.31 eV off, and 0.11 eV too low on average. Works between other compounds, and the distance, are unchecked. About a fifth of the library was added after this comparison: most of its magnets, ordered alloys and semimetals, every crystal of over 24 atoms, and those with Pr, Nd or a noble gas.", "properties": {"work of separation": {"bar": "missed, with an error in a change of 1.18 J/m², against a bar of 0.45 and 1.44 for predicting no change", "least_change_taken_as_resolved": "1.45 J/m²"}, "contact potential": {"bar": "missed, with an error in a change of 0.41 eV, against a bar of 0.30 and 0.82 for predicting no change", "least_change_taken_as_resolved": "0.45 eV"}}}, "warnings": ["Nothing tests how far the two crystals would react in time, or whether this interface could be grown. Other faces, endings or oxygen contents can give very different values."], "caution": "Some of these results are doubtful; see the notes after them.", "substrate": {"formula": "Zr", "space_group": "P6_3/mmc", "lattice_lengths_A": [3.236, 3.236, 5.14], "face": "(0001)", "cells_in_the_ending": 1, "outer_planes_before_relaxing": "Zr, Zr at 2.6 Å", "bare_work_function_eV": 4.38}, "film": {"formula": "C", "space_group": "P6_3/mmc", "lattice_lengths_A": [2.456, 2.456, 6.64], "face": "(0001)", "cells_in_the_ending": 1, "outer_planes_before_relaxing": "C₂, C₂ at 3.3 Å", "note": "The lattice lengths are the unstrained crystal's, and the bare levels the strained film's.", "bare_work_function_eV": 4.27}, "fit": "7 cells of C(0001) on 4 of Zr(0001), with [1-540] along [11-20], in 36.3 Å² and 76 atoms; the film is strained by −0.4% and −0.4% in the plane and +0.2% along its normal", "values": {"work_of_separation_J_per_m2": 1.76, "shortest_distance_across_A": 2.36, "contact_potential_eV": -0.11}, "standard_errors": {"contact_potential_eV": 0.09}, "definitions": {"work_of_separation_J_per_m2": "The energy to part the interface into two relaxed slabs, with the film still strained.", "shortest_distance_across_A": "The shortest distance between an atom of the substrate and one of the film.", "contact_potential_eV": "The film's work function less the substrate's, on the bare faces that join.", "standard_errors": "Rough allowances for tied endings, a field in a slab, charge in r²SCAN's bands or a semimetal's gap on the k-mesh. They aren't statistical, and leave out the method's own error."}, "search": ["the learned potential PET-MAD, with D3's dispersion, relaxed 32 placings, and has a work of separation of 1.27 J/m² for this one", "Zr ends, before relaxing and in one cell of its face, in Zr, Zr at 2.6 Å", "C ends, before relaxing and in one cell of its face, in C₂, C₂ at 3.3 Å"], "other_endings": [], "bonding": "shortest distance across 2.36 Å (C–Zr, the film's atom first); contacts within 1.17 times their covalent radii and 0.7 Å of both atoms' shortest: C–Zr 52.4 per nm² at 2.36–2.86 Å", "structure": {"cell_A": [[6.473, 0.0, 0.0], [-3.236, 5.605, 0.0], [0.0, 0.0, 35.84]], "symbols": "Zr Zr Zr Zr Zr Zr Zr Zr Zr Zr Zr Zr Zr Zr Zr Zr Zr Zr Zr Zr C C C C C C C C C C C C C C C C C C C C C C C C C C C C C C C C C C C C C C C C C C C C C C C C C C C C C C C C", "substrate_atoms": 20, "positions_from_the_learned_potential_A": [[1.61, 0.93, 6.63], [0.0, 1.87, 9.05], [1.62, 0.93, 11.66], [-0.05, 1.95, 14.25], [1.42, 0.88, 16.8], [-0.01, 3.74, 6.63], [-1.62, 4.67, 9.05], [-0.0, 3.74, 11.66], [-1.62, 4.67, 14.24], [0.05, 3.87, 16.8], [4.84, 0.93, 6.63], [3.24, 1.87, 9.05], [4.85, 0.93, 11.66], [3.17, 1.78, 14.25], [4.83, 0.9, 16.73], [3.22, 3.74, 6.63], [1.62, 4.67, 9.05], [3.24, 3.74, 11.66], [1.7, 4.64, 14.25], [3.33, 3.57, 16.79], [2.03, 1.38, 29.21], [1.1, 0.31, 29.21], [2.05, 1.38, 25.71], [0.66, 1.64, 25.71], [2.04, 1.42, 22.26], [1.12, 0.35, 22.26], [2.05, 1.43, 19.14], [0.67, 1.7, 19.1], [0.18, 2.98, 29.21], [-0.75, 1.91, 29.21], [0.2, 2.98, 25.71], [-1.18, 3.25, 25.71], [0.19, 3.02, 22.26], [-0.73, 1.95, 22.26], [0.2, 3.03, 19.14], [-1.17, 3.29, 18.97], [-0.29, 0.58, 29.21], [2.03, 5.11, 29.21], [-0.26, 0.58, 25.71], [4.83, 0.84, 25.71], [-0.27, 0.61, 22.26], [2.04, 5.15, 22.26], [-0.26, 0.64, 18.94], [4.83, 0.89, 19.06], [-1.67, 4.58, 29.21], [3.88, 3.51, 29.21], [-1.65, 4.58, 25.71], [3.44, 4.85, 25.71], [-1.66, 4.62, 22.26], [3.89, 3.55, 22.26], [-1.64, 4.63, 18.89], [3.43, 4.89, 18.97], [4.34, 2.18, 29.21], [3.41, 1.11, 29.21], [4.36, 2.18, 25.71], [2.98, 2.45, 25.71], [4.35, 2.22, 22.26], [3.43, 1.15, 22.26], [4.36, 2.22, 18.94], [2.97, 2.5, 19.1], [0.64, 5.38, 29.21], [-0.29, 4.31, 29.21], [0.67, 5.38, 25.71], [2.51, 0.04, 25.71], [0.65, 5.42, 22.26], [-0.27, 4.35, 22.26], [0.67, 5.43, 18.94], [2.51, 0.11, 18.97], [2.49, 3.78, 29.21], [1.56, 2.71, 29.21], [2.51, 3.78, 25.71], [1.13, 4.05, 25.71], [2.5, 3.82, 22.26], [1.58, 2.75, 22.27], [2.52, 3.83, 19.14], [1.13, 4.09, 19.1]], "relaxed_positions_A": [[1.61, 0.93, 6.63], [0.0, 1.87, 9.05], [1.62, 0.93, 11.66], [-0.0, 1.91, 14.2], [1.52, 0.94, 16.81], [-0.01, 3.74, 6.63], [-1.62, 4.67, 9.05], [0.0, 3.74, 11.66], [-1.62, 4.67, 14.27], [0.07, 3.8, 16.82], [4.84, 0.93, 6.63], [3.24, 1.87, 9.05], [4.85, 0.93, 11.66], [3.2, 1.84, 14.21], [4.86, 0.91, 16.68], [3.22, 3.74, 6.63], [1.62, 4.67, 9.05], [3.24, 3.74, 11.66], [1.66, 4.64, 14.21], [3.29, 3.64, 16.83], [2.07, 1.42, 29.17], [1.14, 0.36, 29.17], [2.1, 1.42, 25.66], [0.71, 1.69, 25.66], [2.02, 1.42, 22.34], [1.1, 0.35, 22.34], [2.05, 1.45, 19.13], [0.68, 1.72, 19.07], [0.22, 3.02, 29.17], [-0.71, 1.96, 29.17], [0.25, 3.03, 25.66], [-1.14, 3.29, 25.66], [0.17, 3.02, 22.34], [-0.75, 1.96, 22.34], [0.21, 3.06, 19.13], [-1.16, 3.32, 18.99], [-0.24, 0.62, 29.17], [2.07, 5.16, 29.17], [-0.22, 0.62, 25.66], [4.87, 0.89, 25.66], [-0.29, 0.62, 22.34], [2.02, 5.16, 22.34], [-0.25, 0.66, 18.96], [4.84, 0.92, 19.04], [-1.63, 4.63, 29.17], [3.92, 3.56, 29.17], [-1.6, 4.63, 25.66], [3.48, 4.89, 25.66], [-1.68, 4.62, 22.34], [3.87, 3.56, 22.34], [-1.64, 4.66, 18.94], [3.44, 4.91, 19.01], [4.38, 2.22, 29.17], [3.46, 1.16, 29.17], [4.41, 2.22, 25.66], [3.02, 2.49, 25.66], [4.33, 2.22, 22.34], [3.41, 1.16, 22.34], [4.37, 2.25, 18.96], [2.98, 2.52, 19.08], [0.68, 5.43, 29.17], [-0.24, 4.36, 29.17], [0.71, 5.43, 25.66], [2.56, 0.09, 25.66], [0.63, 5.43, 22.34], [-0.29, 4.36, 22.34], [0.68, 5.46, 18.96], [2.51, 0.13, 19.0], [2.53, 3.83, 29.17], [1.61, 2.76, 29.17], [2.56, 3.83, 25.66], [1.17, 4.09, 25.66], [2.48, 3.82, 22.34], [1.56, 2.76, 22.35], [2.52, 3.85, 19.13], [1.13, 4.12, 19.08]], "largest_force_eV_per_A": 0.151}, "notes_on_the_results": {"warnings": ["C has few states at its Fermi level, which its faces, strain or doping can therefore move, and it's calculated without spin–orbit coupling. On this k-mesh its slab shows a gap of 0.18 eV, within which that level is unsure, and the standard errors allow half of it."]}, "run_times": ["structure search with the learned potential PET-MAD and D3 (76 atoms): 398 s on 16 vCPUs (AMD EPYC).", "r²SCAN+rVV10 relaxation of a slab in our DFT code, 3 runs (20 to 76 atoms): 23 to 298 s each on 16 vCPUs (AMD EPYC).", "r²SCAN+rVV10 single point of a slab in our DFT code, 3 runs (20 to 76 atoms): 32 to 213 s each on 16 vCPUs (AMD EPYC)."]}